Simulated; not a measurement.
{"formula": "SnB2S4", "space_group": "Cccm", "property": "Mössbauer parameters", "of": {"nucleus": "119Sn"}, "method": {"name": "r²SCAN", "program": "dft", "known_error": "In our tests its isomer shifts missed 27 measured ones by 0.12 mm/s on average, and its splittings were typically a quarter off, and too large for tin(II)."}, "notes": ["The parameters are for atoms at rest. Velocities are for the γ ray of 23.87 keV. The splitting has the sign of eQVzz, for the excited level's tabulated quadrupole moment Q of −132 mb (Stone, IAEA, INDC(NDS)-0833, 2021).", "The isomer shift is against CaSnO₃ or SnO₂, from the density at the nucleus by a straight line that is fitted to the measured shifts of 27 sites. How well it ranks similar crystals hasn't been tested.", "Spin–orbit coupling is left out, which can move the gradients at and beside Sn. In our tests it moved some heavy elements' by next to nothing, and Bi's in Bi₂Se₃ by over half.", "The remaining notes are on the crystal's structure and ground state.", "The gap in r²SCAN is typically 20 to 30% too narrow, by our tests."], "values": {"sites": {"Sn": {"isomer_shift_mm_per_s": 4.1, "quadrupole_splitting_mm_per_s": -0.34, "Vzz_1e21_V_per_m2": 4.03, "asymmetry": 0.36, "Vzz_axis": "along a"}}}, "structure": {"cell": {"a": 5.167, "b": 10.068, "c": 10.076}, "sites": [["Sn", "4a", 0, 0, 0.25], ["B", "8l", 0.0004, 0.2542, 0], ["S", "8k", 0.25, 0.25, 0.1428], ["S", "8l", 0.2439, 0.8923, 0]], "relaxed_in": "r²SCAN", "starting_structure": "a calculated one, made by putting other elements into a structure from the Materials Project or the Crystallography Open Database and relaxing it with the learned potential PET-OMat"}, "ground_state": {"method": "r²SCAN", "program": "dft", "energy_above_hull_meV_per_atom": 47, "magnetic_order": "none"}, "notes_on_the_results": {"notes": ["By Löwdin's projections, Sn's valence shell holds 1.95 s and 1.49 p electrons, of which the p orbital along the axis of Vzz holds 0.47 electrons, and the two across it 0.51 each on average. These counts move charge from anions to cations, so they compare only between sites with like neighbours, and to about 0.03 electron. In our tests an imbalance of under 0.2 electron followed the gradient poorly. In a few test crystals an s electron was worth about +3.6 mm/s of shift, and a p electron −0.4.", "The remaining notes are on the crystal's structure and ground state.", "Another structure of this formula, one built by analogy with a form of SrB₂S₄, in space group P2_1/c, lies 27 meV per atom below the crystal."]}, "run_times": {"this_property": ["r²SCAN single point with electric field gradients (14 atoms, 144 k-points): 8 s on 4 vCPUs (AMD EPYC).", "r²SCAN single point (14 atoms, 144 k-points): 11 s on 4 vCPUs (AMD EPYC).", "Together these used 76 vCPU-seconds."]}}